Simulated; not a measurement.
{"formula": "Ga(IO3)3", "space_group": "P6_3", "property": "refractive index and optical absorption", "method": {"name": "r²SCAN by independent particles, moved to HSE06's gap, without excitons, local fields, phonons or spin–orbit coupling", "program": "dft", "known_error": "In our tests on 54 crystals with direct gaps over 1.2 eV, it missed the refractive index measured below the gap by 3% on average, while Abbe numbers were about a quarter too high, and absorption near the edge was often only half the measured."}, "notes": ["Local fields, which are strong in a molecule or a molecular ion, would lower the index most along its bonds, and can halve the birefringence. If p, d or f levels of I form a band edge, spin–orbit coupling mixes them, which can shrink the spread between polarisations.", "The remaining notes are on the crystal's structure and ground state.", "The gap in r²SCAN is typically 20 to 30% too narrow, by our tests."], "caution": "Some of these results are doubtful; see the notes after them.", "structure": {"cell": {"a": 9.128, "c": 5.308}, "sites": [["Ga", "2b", "1/3", "2/3", 0], ["I", "6c", 0.0226, 0.3364, 0.642], ["O", "6c", 0.0482, 0.2207, 0.8928], ["O", "6c", 0.127, 0.5498, 0.7894], ["O", "6c", 0.1915, 0.7128, 0.2283]], "relaxed_in": "r²SCAN", "starting_structure": "a measured one from the Crystallography Open Database"}, "values": {"refractive_index_at_long_wavelengths": 2.0, "electronic_permittivity": 4.0, "refractive_index_at_589_nm": 2.05, "refractive_index_at_589_nm_by_polarisation": {"across c": 2.1, "along c": 1.95}, "birefringence_at_long_wavelengths": 0.14, "birefringence_at_589_nm": 0.154, "abbe_number": 27, "onset_of_direct_absorption_at_1_per_μm_eV": 4.98, "onset_above_band_gap_eV": 0.07, "onset_of_direct_absorption_at_10_per_μm_eV": 5.15, "direct_absorption_at_589_nm_per_μm": 0, "efficiency_of_an_ideal_solar_cell_0.5_μm_thick_by_direct_absorption_percent": 0.0}, "measured": ["The measured optical gap is 3.94 eV, at an unstated temperature, by optical measurement, taken here to be of the form with space group P6_3 (Wang et al., Journal of Materials Chemistry C, 2023).", "A measured optical gap includes the effect of vibrations, which usually narrow it, by as much as 1 eV in the widest gaps. The exciton's binding lowers it too, and only some calculations include that. It can lie above a calculated one where the gap is indirect or forbidden, or where it is read from a Tauc plot, which depends on the kind of transition that is assumed."], "ground_state": {"method": "r²SCAN", "program": "dft", "energy_above_hull_meV_per_atom": 0, "magnetic_order": "none"}, "notes_on_the_results": {"notes": ["Every transition is moved up by 0.95 eV, which makes the least direct gap 4.96 eV, as in HSE06. The band gap in HSE06 is 4.91 eV, and without phonons nothing is absorbed between the two.", "The transition across r²SCAN's least direct gap, at Γ, is allowed: its Kane energy 2|p|²/m is 1.52 eV, as a mean over polarisations (2.3 across c and 0.00 along c). That is summed over the 2 transitions within about 0.03 eV of the lowest.", "Some polarisation reaches 1 per μm at 4.97 eV, and at 5.08 eV all of them do, a spread of 0.11 eV. By axis, it is first reached at 4.97 eV across c and 5.08 eV along c.", "Up to 12 eV, the mean ε₂, smoothed, has peaks of 5.7 at 5.8 eV, 5.0 at 6.9 eV, 5.5 at 7.6 eV and 3.4 at 9.3 eV.", "Spin–orbit coupling, which is left out, narrows the least direct gap by 0.07 eV, and may move the onsets by as much.", "The onsets share the error of HSE06's gap. In our tests on crystals other than halides to which it gave 4 to 6 eV, HSE06 missed 14 measured band gaps by 0.4 eV on average, nearly always too narrow, and 28 edges of absorption by as much, either way."]}, "run_times": {"this_property": ["HSE06 single point with band energies (26 atoms, 16 k-points, bands at 4 k-points): 54 s on 16 vCPUs (AMD EPYC).", "r²SCAN single point with independent-particle optics, 2 runs (26 atoms, 54 k-points): 52 s (1 k-point for the optics, 46 empty bands) and 20 min (81 empty bands) on 4 vCPUs (AMD EPYC).", "Together these used 97 vCPU-minutes."]}}